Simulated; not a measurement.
{"formula": "Zn2Ti3O8", "space_group": "R-3m", "property": "effective masses", "method": {"name": "r²SCAN without spin–orbit coupling or phonons, as the bare bands' conductivity masses, averaged over each edge's carriers at 300 K", "program": "The DFT code and BoltzTraP2 26.3.1", "known_error": "In our tests against HSE06 with spin–orbit coupling, r²SCAN's mean masses were 8% off for the electrons of 12 semiconductors and 13% off for the holes of nine, which were mostly too light."}, "notes": ["A carrier's mass is the harmonic mean over directions.", "The distance to the next band is the least at one k-point, among the states within 0.1 eV of the edge.", "Coordinates of k are in the reciprocal axes of the conventional cell.", "The remaining notes are on the crystal's structure and ground state.", "The gap in r²SCAN is typically 20 to 30% too narrow, by our tests."], "values": {"electron_mass_mₑ": 0.97, "electron_masses_by_direction_mₑ": {"in the ab plane": 1.0, "along c": 0.86}, "electron_density_of_states_mass_mₑ": 0.9, "effective_density_of_conduction_states_at_300_K_per_cm3": 2.1e+19, "conduction_bottom_at": "Γ", "distance_to_the_next_conduction_band_eV": 0.09, "hole_mass_mₑ": 2.1, "hole_masses_by_direction_mₑ": {"in the ab plane": 1.8, "along c": 3.3}, "hole_density_of_states_mass_mₑ": 4.5, "effective_density_of_valence_states_at_300_K_per_cm3": 2.4e+20, "valence_top_at": "zone-boundary point k = (0, 0.5, 1)", "distance_to_the_next_valence_band_eV": 0.17}, "structure": {"cell": {"a": 5.96, "c": 14.121}, "sites": [["Zn", "6c", 0, 0, 0.3852], ["Ti", "9d", 0.5, 0, 0.5], ["O", "6c", 0, 0, 0.2435], ["O", "18h", 0.1554, 0.8446, 0.0969]], "relaxed_in": "r²SCAN", "starting_structure": "a calculated one from the Materials Project"}, "ground_state": {"method": "r²SCAN", "program": "dft", "energy_above_hull_meV_per_atom": 92, "magnetic_order": "none"}, "notes_on_the_results": {"notes": ["The remaining notes are on the crystal's structure and ground state.", "The crystal lies 92 meV per atom above another structure of this formula, one from the Materials Project in space group P4_332."]}, "run_times": {"this_property": ["r²SCAN single point with band energies (13 atoms, 4×4×4 k-mesh, bands at 44 k-points): 10 s on 4 vCPUs (AMD EPYC).", "r²SCAN single point with band energies, 4 runs (13 atoms, 4×4×4 k-mesh): from 8 s to 15 s (both of those: bands at 320 k-points) on 16 vCPUs (AMD EPYC), summing to 44 s.", "BoltzTraP2, band interpolation and Boltzmann transport (13 atoms, 6 bands, 548 irreducible k-points): 8 s on 4 vCPUs (AMD EPYC).", "Together these used 13 vCPU-minutes."]}}